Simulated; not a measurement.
{"material": "SrVO₃ on AlN(0001)", "family": "contacts to nitride semiconductors", "design": {"semiconductor": "AlN", "face": "(0001)", "contact": "SrVO3"}, "name": "SrVO₃ on AlN(0001)", "semiconductor": "AlN", "semiconductor_face": "(0001)", "contact": "SrVO3", "contact_structure": "relaxed from COD 1512117", "contact_space_group": "Pm-3m", "spin": "none, so any magnetic order is left out", "terminating_element": null, "segregated_element": null, "method": "Periodic cells of alternating semiconductor and contact, each with two interfaces and its own orientation of the contact, which takes the strain. The learned potential PET-MAD chose each cell's endings and arrangement. Our DFT code then relaxed all but the semiconductor's middle in r²SCAN (PAW, 480 eV). A barrier joins r²SCAN's Fermi level to the bulk's HSE06 band edges through the electrostatic potential in that middle, with spin–orbit coupling in the valence edge. It is the named face's, and the interface energy is the mean of that face's and the opposite one's. The interface energy is against the bulk semiconductor and the strained contact, whose strain energy is the learned potential's, at the chemical potentials given, which are in the middle of any range that is left free, and against the pure element for any added atoms. That with no reservoir has each cell at the potentials that favour it least, of those that the two crystals allow. A relaxation has settled once its forces are under 0.12 eV/Å and the next step promises under 0.03 eV, or once they are under 0.35 eV/Å and two steps have gained under 0.03 eV.", "check_against_measurements": {"summary": "This method failed its comparison with measurements on such contacts. Against published electron barriers of 13 contacts on GaN and AlN, it was 1.16 eV off (root mean square), though studies of n-type and p-type layers differ by more than that among themselves. Within one study, the difference between two contacts was 1.00 eV off, which is worse than the 0.42 eV of predicting none. AlGaN₂, BN, most compounds and interface energies are unchecked. That comparison came before the search was made to favour stoichiometric faces, and a rerun of most of its cases was still worse than predicting none. The calculated gaps of GaN and AlN are 3.15 and 5.61 eV, against a measured 3.43 (Liu et al., MRS Proceedings) and 6.02 (Physical Review B 82, 075208, 2010). So these values are this method's, and aren't known to be a real contact's.", "properties": {}}, "notes": ["on this polar face the barrier is rough, as the potential's slope in the semiconductor's middle is followed in a straight line to the face", "every interface is clean and at 0 K; the search lets the outer 3 to 4 Å of each crystal mix, which for a reactive metal can take up most or all of the contact, as that may be only 11 Å thick", "the search is short and can miss the lowest arrangement, and the barriers have no image lowering or band bending", "the k-mesh is shifted to leave out the zone's centre, so states at a band's very edge aren't sampled; a negative barrier means that the Fermi level lies in the band, and its size is rough", "VASP supplied the band edges' small steps from the k-mesh to the true extrema, and the spin–orbit shift", "in choosing the cells, any more or less N than a stoichiometric face has was priced at whichever end of the semiconductor's range of chemical potentials favours it least", "the search could add or remove outer atoms, so the element that meets the contact needn't be the one that usually ends this face"], "caution": "Some of these results are doubtful; see the notes after them.", "electron_barrier_eV": 2.81, "hole_barrier_eV": 2.8, "hse06_band_gap_eV": 5.61, "interface_energy_J_per_m2": -2.86, "interface_energy_with_no_reservoir_J_per_m2": 5.14, "values_are": "means over the cells", "cells_without_a_result": 0, "barrier_standard_error_eV": 0.27, "barrier_standard_error_is": "from the 0.27 eV by which such a contact's cells usually scatter", "chemical_potentials_against_the_elements_eV": {"Al": -1.63, "N": -1.63, "Sr": -5.05, "V": -5.05, "O": -1.68}, "cells": [{"contact_face": "(111)", "contact_strains_percent": [-0.6, -0.6], "area_angstrom2": 25.1, "formula": "Al28N24O19Sr4V5", "electron_barrier_eV": 2.81, "hole_barrier_eV": 2.8, "interface_energy_J_per_m2": -2.86, "rough_electron_barrier_at_the_opposite_face_eV": 0.39, "k_mesh": [6, 6, 1], "largest_force_eV_per_angstrom": 0.089, "relaxation_settled": true, "thickest_mixed_layer_angstrom": 0.8, "contact_atoms": 28, "contact_atoms_over_3.6_angstrom_from_the_semiconductors": 14, "structure_from_the_learned_potential": {"lattice_angstrom": [[0.0, 5.38, 0.0], [-4.659, -2.69, 0.0], [1.769, -0.701, 35.416]], "species": ["Sr", "O", "O", "O", "V", "O", "O", "O", "O", "Al", "Al", "Al", "N", "N", "N", "Al", "Al", "Al", "N", "N", "N", "Al", "Al", "Al", "N", "N", "N", "Al", "Al", "Al", "N", "N", "N", "Al", "Al", "Al", "N", "N", "N", "Al", "Al", "Al", "N", "N", "N", "Al", "Al", "Al", "N", "N", "N", "Al", "Al", "Al", "N", "N", "N", "Al", "Al", "Al", "O", "O", "O", "Al", "V", "O", "O", "O", "Sr", "V", "O", "O", "O", "Sr", "V", "O", "O", "O", "Sr", "V"], "cartesian_positions_angstrom": [[0.007, 1.776, -14.582], [-2.335, 0.422, -14.316], [-2.313, 3.097, -14.338], [0.018, 4.469, -14.331], [-3.098, 1.771, -13.5], [-3.111, 1.791, -11.806], [-1.447, 0.834, -10.075], [-0.106, 3.524, -10.075], [-3.106, -1.672, -10.075], [-3.107, 1.791, -9.955], [-1.553, -0.899, -9.567], [-4.659, -0.898, -9.566], [-3.106, 1.792, -7.928], [-1.553, -0.898, -7.735], [-0.0, 1.792, -7.734], [-3.106, 0.032, -7.159], [-4.631, 2.672, -7.158], [-1.582, 2.672, -7.159], [-3.106, 0.013, -5.285], [0.012, -0.008, -5.285], [-1.565, 2.682, -5.285], [0.0, 1.792, -4.675], [-1.553, 4.482, -4.675], [-3.106, 1.792, -4.652], [0.0, 1.793, -2.781], [-1.553, 4.483, -2.781], [-3.106, 1.793, -2.781], [-3.106, 0.0, -2.193], [0.0, 0.0, -2.193], [-1.553, 2.69, -2.193], [-3.106, 0.0, -0.294], [0.0, 0.0, -0.294], [-1.553, 2.69, -0.294], [0.0, 1.793, 0.294], [-1.553, 4.483, 0.294], [-3.106, 1.793, 0.294], [0.0, 1.793, 2.193], [-1.553, 4.483, 2.193], [-3.106, 1.793, 2.193], [-3.106, 0.0, 2.781], [0.0, 0.0, 2.781], [-1.553, 2.69, 2.781], [-3.106, 0.001, 4.687], [0.001, 0.0, 4.686], [-1.554, 2.69, 4.687], [-0.0, 1.794, 5.265], [-1.552, 4.484, 5.266], [-3.107, 1.793, 5.271], [-1.55, 4.486, 7.173], [-4.659, -0.895, 7.171], [-3.107, 1.794, 7.184], [-1.55, 2.694, 7.747], [-3.105, -0.006, 7.749], [-0.002, 0.007, 7.754], [-1.554, 2.697, 9.656], [-3.102, -0.013, 9.662], [-4.659, -2.676, 9.671], [-3.106, 1.792, 10.179], [-1.548, 4.477, 10.226], [-0.0, 1.81, 10.237], [-3.051, 1.632, 11.976], [-0.158, 1.888, 12.045], [-1.435, -0.801, 12.045], [-1.516, 0.892, 12.775], [-4.558, 1.026, 13.132], [-0.43, -0.101, 14.15], [-2.828, 0.875, 14.199], [-0.708, 2.586, 14.358], [-2.945, -1.636, 14.233], [-1.324, 1.095, 15.502], [-2.181, 2.362, 16.56], [-4.431, -1.567, 16.534], [-2.038, -0.319, 16.515], [-4.44, 1.072, 16.54], [-2.883, -1.618, 17.655], [-3.632, -0.249, 18.792], [-1.329, 3.737, 18.802], [-3.687, 2.444, 18.817], [-1.333, 1.07, 18.681], [-4.436, 1.075, 19.879]]}, "structure_relaxed_in_r2scan": {"lattice_angstrom": [[0.0, 5.38, 0.0], [-4.659, -2.69, 0.0], [1.7, -0.775, 35.512]], "species": ["Sr", "O", "O", "O", "V", "O", "O", "O", "O", "Al", "Al", "Al", "N", "N", "N", "Al", "Al", "Al", "N", "N", "N", "Al", "Al", "Al", "N", "N", "N", "Al", "Al", "Al", "N", "N", "N", "Al", "Al", "Al", "N", "N", "N", "Al", "Al", "Al", "N", "N", "N", "Al", "Al", "Al", "N", "N", "N", "Al", "Al", "Al", "N", "N", "N", "Al", "Al", "Al", "O", "O", "O", "Al", "V", "O", "O", "O", "Sr", "V", "O", "O", "O", "Sr", "V", "O", "O", "O", "Sr", "V"], "cartesian_positions_angstrom": [[-0.005, 1.765, -14.7], [-2.353, 0.407, -14.39], [-2.32, 3.094, -14.409], [0.001, 4.469, -14.406], [-3.111, 1.765, -13.576], [-3.107, 1.792, -11.832], [-1.442, 0.834, -10.049], [-0.109, 3.521, -10.046], [-3.109, -1.671, -10.047], [-3.106, 1.79, -10.062], [-1.554, -0.898, -9.59], [-4.659, -0.898, -9.578], [-3.107, 1.794, -7.914], [-1.553, -0.898, -7.736], [0.0, 1.793, -7.73], [-3.105, 0.037, -7.17], [-4.628, 2.67, -7.17], [-1.586, 2.671, -7.17], [-3.106, 0.012, -5.28], [0.01, -0.006, -5.28], [-1.564, 2.684, -5.28], [-0.0, 1.793, -4.68], [-1.553, 4.483, -4.68], [-3.106, 1.793, -4.659], [0.0, 1.793, -2.781], [-1.553, 4.483, -2.781], [-3.106, 1.793, -2.781], [-3.106, 0.0, -2.193], [0.0, 0.0, -2.193], [-1.553, 2.69, -2.193], [-3.106, 0.0, -0.294], [0.0, 0.0, -0.294], [-1.553, 2.69, -0.294], [0.0, 1.793, 0.294], [-1.553, 4.483, 0.294], [-3.106, 1.793, 0.294], [0.0, 1.793, 2.193], [-1.553, 4.483, 2.193], [-3.106, 1.793, 2.193], [-3.106, 0.0, 2.781], [0.0, 0.0, 2.781], [-1.553, 2.69, 2.781], [-3.098, 0.008, 4.672], [0.008, 0.008, 4.672], [-1.546, 2.697, 4.672], [0.008, 1.802, 5.277], [-1.544, 4.492, 5.276], [-3.098, 1.801, 5.279], [-1.538, 4.499, 7.167], [-4.646, -0.882, 7.168], [-3.092, 1.806, 7.172], [-1.538, 2.708, 7.771], [-3.091, 0.011, 7.773], [0.015, 0.017, 7.774], [-1.538, 2.713, 9.661], [-3.088, 0.01, 9.665], [-4.638, -2.668, 9.668], [-3.089, 1.811, 10.246], [-1.533, 4.496, 10.264], [0.019, 1.818, 10.262], [-3.015, 1.682, 12.021], [-0.124, 1.854, 12.044], [-1.446, -0.766, 12.049], [-1.516, 0.916, 12.843], [-4.591, 0.961, 13.14], [-0.491, -0.212, 14.198], [-2.954, 0.761, 14.218], [-0.858, 2.44, 14.28], [-3.008, -1.714, 14.228], [-1.418, 1.005, 15.506], [-2.267, 2.286, 16.558], [-4.52, -1.627, 16.538], [-2.124, -0.401, 16.533], [-4.526, 0.989, 16.53], [-2.97, -1.698, 17.656], [-3.711, -0.328, 18.804], [-1.414, 3.649, 18.811], [-3.78, 2.364, 18.819], [-1.415, 0.99, 18.676], [-4.519, 0.989, 19.909]]}}], "notes_on_the_results": {"notes": ["a negative interface energy may mean that the two crystals gain by reacting, or may come from where a free chemical potential was put in its range. The barrier is that of the arrangements found, and another search could give a different one", "the search could add or remove atoms at the chemical potentials given, as if from a reservoir, and the interface energy includes what that gained; had the two crystals been their only source, with pure elements left over, the same cells would give 5.14 J/m², or less if those elements reacted in turn"]}, "run_times": ["structure search with the learned potential PET-MAD, 2 runs (80 to 141 atoms): 481 to 706 s each on 16 vCPUs (AMD EPYC).", "r²SCAN relaxation in our DFT code (80 atoms): 105 s on 16 vCPUs (AMD EPYC).", "r²SCAN single point in our DFT code (80 atoms): 96 s on 16 vCPUs (AMD EPYC)."]}